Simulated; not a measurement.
{"formula": "Ba4AlSn3", "space_group": "Pmm2", "property": "orbital make-up of the electronic states", "method": {"name": "r²SCAN, with Löwdin's projections of the states", "program": "our DFT code", "known_error": "In our tests on 61 crystals, our DFT code and VASP agreed within 0.05 eV on a centre and 1 point on a share nine times in ten, but another choice of orbitals often changes a share by 10 to 60% of itself, and typically moves a centre by 0.1 eV, or by 0.3 for an early metal's d and 0.7 for a metal's p."}, "notes": ["Our DFT code projects the states on free atoms' orbitals, made orthogonal by Löwdin's method, and our own script averages over energy, so counts and shares are approximate.", "A shell's centre is the mean energy of the middle 80% of its filled states, over all its element's atoms, and its marks are the means around their 10% and 90% points. Its count includes its share of the bonds, so a formally empty shell has one too.", "Energies are from the Fermi level, and states are counted down to −17 eV. A shell may have gaps between its marks, so its centre is a mean and needn't be a level. Weight in a distant band can pull a mark far out, and the centre too.", "Densities of states are of both spins, and are converged to about 5%, except beside narrow peaks and in dips. Those at the Fermi level are averaged over about 0.1 eV, so beside a steep edge they take in its tail.", "The rest of the states lies in shells that aren't named, such as most elements' outer s, or in no orbital, as between the atoms. Most metals' empty p shells aren't projected on, so their neighbours' counts and shares take in part of that weight.", "The empty d shell of Ba is projected on for the shares, and not for the counts.", "The d shell of Ba is wide enough to take in part of the neighbours' states, so its weight at the Fermi level can be too high.", "These states are calculated without spin–orbit coupling, which would split Ba 5p and Sn 5p."], "caution": "The crystal's structure or ground state is in some doubt; see the notes after the results.", "values": {"filled_shells": {"Ba 5p": {"electrons_per_atom": 6.0, "centre_eV": -14.23, "lower_mark_eV": -14.4, "upper_mark_eV": -14.1}, "Al 3p": {"electrons_per_atom": 2.7, "centre_eV": -1.54, "lower_mark_eV": -6.4, "upper_mark_eV": -0.4}, "Sn 5s": {"electrons_per_atom": 1.6, "centre_eV": -7.08, "lower_mark_eV": -8.6, "upper_mark_eV": -4.4}, "Sn 5p": {"electrons_per_atom": 3.6, "centre_eV": -1.76, "lower_mark_eV": -5.0, "upper_mark_eV": -0.7}}, "states_at_the_fermi_level_per_eV_per_atom": 0.39, "mean_states_per_eV_per_atom_in_ranges_from_the_fermi_level": {"−1.5 to 0 eV": 0.7, "−0.3 to 0 eV": 0.26, "0 to 0.3 eV": 0.49, "0 to 1.5 eV": 0.72}, "shares_at_the_fermi_level_percent": {"Ba 5d": 52, "Al 3p": 27, "Sn 5p": 13, "Sn 5s": 1, "the rest": 7}, "states_at_the_fermi_level_per_eV_per_atom_of_its_element": {"Ba 5d": 0.41, "Al 3p": 0.85, "Sn 5s": 0.011, "Sn 5p": 0.14}}, "structure": {"cell": {"a": 4.671, "b": 5.317, "c": 12.749}, "sites": [["Ba", "1a", 0, 0, 0], ["Ba", "1b", 0, 0.5, 0.4981], ["Ba", "1c", 0.5, 0, 0.2725], ["Ba", "1d", 0.5, 0.5, 0.7721], ["Al", "1a", 0, 0, 0.6997], ["Sn", "1b", 0, 0.5, 0.2077], ["Sn", "1c", 0.5, 0, 0.569], ["Sn", "1d", 0.5, 0.5, 0.065]], "relaxed_in": "r²SCAN", "starting_structure": "a calculated one from the Alexandria database"}, "ground_state": {"method": "r²SCAN", "program": "our DFT code", "energy_above_hull_meV_per_atom": 42, "magnetic_order": "ferromagnetic", "kind_of_order_is_decided_in_this_method": false}, "notes_on_the_results": {"notes": ["Within 1.5 eV of the Fermi level the density of states, per eV and atom and averaged over about 0.1 eV, is highest (1.03) at −1.20 eV. It stays above half of that from −2.48 to −0.48 eV, which reaches beyond those 1.5 eV. Within 1.5 eV of the Fermi level it is lowest (0.24) at −0.20 eV.", "The remaining notes are on the crystal's structure and ground state.", "The magnetic order is undecided, since no order with opposed spins was tried. DFT often gives a metal weak moments that the real one lacks, so this one's may not be real."]}, "run_times": {"this_property": ["Our DFT code, r²SCAN single point with density of states, 2 runs (8 atoms, 168 k-points, 1,092-point k-mesh for the density of states, spin-polarised): 2.0 to 2.4 min each on 16 vCPUs (AMD EPYC).", "Of these, the runs added for the analysis of the shells (methods run: r²SCAN) used 32 vCPU-minutes.", "Of these, the runs added for the analysis of the Fermi level (methods run: r²SCAN) used 38 vCPU-minutes.", "A calculation may also rest on runs that weren't added for it."]}}